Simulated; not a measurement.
{"step": "MoO2(HCl)(NH)* → MoO2(NH)* + HCl*", "face": "β-Mo₂N(001)", "about": "Part of a network of reactions for the thermal atomic layer deposition of Mo2N on itself. The slab was cut from the crystal at rev-vdW-DF2's lattice (a = 4.244, c = 7.987 Å), and is 10.3 Å thick, with its lowest 67% of atoms held and Mo and N outermost. In rev-vdW-DF2 it had the lowest surface energy of 12 endings with the film's own formula, of 8 low-index faces that aren't polar, each in its smallest cell. In rev-vdW-DF2's tests of this slab with Cl, CO and an adatom, a finer k-mesh than the energies' moved an energy of adsorption by up to 0.03 eV (1.3%), a wider cell (where the site was the same) by 0.01 eV (0.4%), and more held layers by 0.01 eV (0.6%), where the percentages are of those energies' mean size. In rev-vdW-DF2 3.5% of the bulk crystal's phonon modes are imaginary, down to 125i cm⁻¹, so it may distort, though this slab didn't. By that functional's static energies this ending would take up more N wherever the film is stable, so a lone fragment here binds to a face that would probably be partly covered. Vibrations are taken on a rigid slab, so by the reduced mass the stretch of a bond to one of its N, other than H's, can be a quarter or more too low. The film is taken to be this form of the crystal, though it may grow in another, or be amorphous.", "method": "Plane-wave PAW DFT in our DFT code. rev-vdW-DF2 made the structures and vibrations, from starts that learned potentials proposed, and r²SCAN+rVV10, optB88-vdW and RPBE are single points on those structures. optB88-vdW is close kin to rev-vdW-DF2, so their agreement shows little, and RPBE has no dispersion, so it binds large fragments too weakly. A star marks what is adsorbed. Each fragment is alone in its cell on a clean face, where a film that grows is crowded and rough. Energies are electronic, with no zero-point energy unless they say so. The slab is Mo72N36, with its lowest 72 atoms held, in a cell of 1.08 nm² by 27.5 Å, with a dipole correction. Its k-mesh is 2×2 shifted for structures and 3×3 shifted for energies, which are extrapolated from a Gaussian smearing of 0.2 eV. Each energy had a search for lower electronic states. rev-vdW-DF2's also tested for a magnet, and the other methods have spin only where it found one. Reactants and products are each at their lowest found, and apart, from runs that aren't among those timed here.", "search": "The learned potential PET-MAD began 36 scans and 80 guesses with the bonds half made, and refined the lowest.", "known_errors": ["Against 9 binding energies of H, O and small molecules on Ru, Rh and Ir, derived from measurements, the mean absolute error was 0.33 eV (29% of the mean size) in rev-vdW-DF2, 0.49 (43%) in r²SCAN+rVV10, 0.33 (29%) in optB88-vdW and 0.29 (25%) in RPBE. In rev-vdW-DF2, all of them were too strong. RPBE's error is mostly that of NH₃ and two alkanes, which it binds too weakly or not at all. In rev-vdW-DF2, 7 differences between them of over 0.2 eV (0.61 on average) were 25% off, and 100% had the right sign. So rev-vdW-DF2 missed our pass mark (0.2 eV and 25%, with differences under 50% off and 85% right in sign). Trends between faces are barely tested. No measured case had a halogen, a precursor or a large ligand, or was on Mo or a compound.", "In all 26 whole reactions that were checked against tabulated enthalpies (of metal halides, carbonyls and RuO₄), all four methods put the way from the gaseous precursor to the film too far uphill, by a mean 1.6 to 1.9 eV a molecule (47% to 57% of the mean size). Their spread doesn't show this error, and how it's shared among the steps is unknown.", "A random 162 steps were searched again on PET-MAD alone, about three times as hard and from another seed. In rev-vdW-DF2 its top was over 0.1 eV lower (about 14% of a typical barrier) in 24, and that much higher in 11. Only 10 of the lower ones were converged saddles that lead to the products, and those were at most 0.5 eV lower.", "As a test of the program alone, VASP made r²SCAN+rVV10 single points on the same structures for 1099 steps of smaller fragments without spin. Its barriers differed from our DFT code's by a mean 0.004 eV (0.6% of their mean size), and by at most 0.03."], "outcome": "Its barrier is unknown, which doesn't show that the step is slow. The search with the potential found no path from these reactants to these products.", "reaction_energy_eV": {"rev-vdW-DF2": -0.12, "r²SCAN+rVV10": -0.1, "optB88-vdW": -0.12, "RPBE": 0.07, "range": "0.19 eV, 185% of their mean size (0.02 eV without RPBE)", "signs": "differ, but only by RPBE's"}, "run_times": ["a search for a fragment's poses with the learned potential PET-MAD (115 atoms): 2,362 s on 16 vCPUs (Intel Xeon).", "a search for a step's saddles with the learned potential PET-MAD (115 atoms): 2,130 s on 16 vCPUs (Intel Xeon)."]}